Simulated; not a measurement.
{"formula": "Zr3CrAl3Ge2", "space_group": "P-62m", "property": "magnetic moments under pressure", "method": {"name": "r²SCAN, from cells of slightly less and more volume with the shape and atoms relaxed, at 0 K", "program": "dft", "known_error": "In our tests of r²SCAN on three strongly magnetic metals, the net moment's fall with pressure was within 12% of the measured one in two of them, but three times too small in YFe₂, and in 29 crystals whose d ln m/d ln V was 1 or more, another meta-GGA found no magnetic order in half, and typically differed by a factor of two in the rest."}, "notes": ["The remaining notes are on the crystal's structure and ground state.", "r²SCAN puts the magnetic metals Cr, Fe and Co too low in energy beside many of their compounds, so one that has been made can seem unstable, most of all where that element is among its competing phases.", "r²SCAN can give a metal moments that are too large, or that the real one lacks, and can choose the wrong order."], "structure": {"cell": {"a": 6.684, "c": 4.059}, "sites": [["Zr", "3f", 0.4198, 0, 0], ["Cr", "1a", 0, 0, 0], ["Al", "3g", 0.764, 0, 0.5], ["Ge", "2d", "1/3", "2/3", 0.5]], "relaxed_in": "r²SCAN", "starting_structure": "a calculated one from the Alexandria database"}, "values": {"log_moment_slope_with_log_volume": 1.71, "hydrostatic_bulk_modulus_GPa": 123}, "ground_state": {"method": "r²SCAN", "program": "dft", "energy_above_hull_meV_per_atom": 102, "magnetic_order": "antiferromagnetic"}, "notes_on_the_results": {"notes": ["With 2% less and more volume (steps of 0.02 in ln V), and the shape and atoms relaxed, in the same magnetic order, the pressure changes by +2.56 and −2.35 GPa, which is a bulk modulus of 123 GPa. Each 1% of volume changes a by 0.37% and c by 0.26%.", "The integral of the spin density's size, which is 0.44 μB per atom, changes by −3.40% when squeezed and by +3.44% when stretched, so d ln m/d ln V is 1.71."]}, "run_times": {"this_property": ["r²SCAN relaxation in a fixed cell, 5 runs (18 atoms, 384 k-points, spin-polarised): from 50 s (2 steps) to 64 s (3 steps) on 16 vCPUs (Intel Xeon), summing to 4.5 min."]}}